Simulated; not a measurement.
{"formula": "HfPt12In3", "space_group": "P4/mmm", "property": "relaxed structure and formation energy", "method": {"name": "r²SCAN", "program": "our DFT code", "known_error": "On alloys and other crystals with few anions or none in our tests, it missed measured formation enthalpies by 0.05 eV per atom and volumes by 1.5% on average. Its competing phases and elements may have used any of our builds. Put on one zero, their energies agreed within 0.13 meV per atom in nine of ten, but about one magnetic run in fifty ended in another state."}, "notes": ["A learned potential took the relaxation's first steps, and DFT finished it. No distortion of lower symmetry was looked for, except any that an order of spins or orbitals brings, so the crystal may be unstable against one.", "The values with spin–orbit coupling rest on a further run, with no atom moved. All the others leave it out. In our tests on six compounds, our DFT code and VASP differed by 0.01 eV per atom on average in the coupling's effect on the formation energy.", "The hull is built from a list of measured and predicted phases of these elements, in the same method. Most of those were relaxed by a learned potential and then loosely by DFT, which in a few left the potential's cell as it was.", "In our tests the cohesive energies of 22 transition metals missed by 0.4 eV per atom on average, and a compound carries its elements' errors in proportion.", "The states at the Fermi level are averaged over about 0.1 eV.", "A label such as Pt1 counts that element's sites, in the structure's order.", "The formation energy is relative to hcp Hf, fcc Pt and tetragonal In.", "Our list of phases has no other structure of this formula, so none was compared."], "structure": {"cell": {"a": 4.013, "c": 16.038}, "sites": [["Hf", "1a", 0, 0, 0], ["Pt", "1c", 0.5, 0.5, 0], ["Pt", "1d", 0.5, 0.5, 0.5], ["Pt", "2h", 0.5, 0.5, 0.2489], ["Pt", "4i", 0, 0.5, 0.1223], ["Pt", "4i", 0, 0.5, 0.3751], ["In", "1b", 0, 0, 0.5], ["In", "2g", 0, 0, 0.2515]], "relaxed_in": "r²SCAN", "before_relaxation": {"source": "a calculated one from the Alexandria database", "space_group": "P4/mmm", "cell": {"a": 4.047, "c": 16.15}, "sites": [["Hf", "1a", 0, 0, 0], ["Pt", "1c", 0.5, 0.5, 0], ["Pt", "1d", 0.5, 0.5, 0.5], ["Pt", "2h", 0.5, 0.5, 0.2483], ["Pt", "4i", 0, 0.5, 0.1216], ["Pt", "4i", 0, 0.5, 0.3747], ["In", "1b", 0, 0, 0.5], ["In", "2g", 0, 0, 0.2508]]}}, "values": {"formation_energy_eV_per_atom": -0.635, "energy_above_hull_meV_per_atom": 0, "cohesive_energy_eV_per_atom": 5.74, "band_gap_eV": 0.0, "states_at_fermi_level_per_eV_per_atom": 0.66, "unenhanced_sommerfeld_coefficient_mJ_per_K2_per_mol_of_atoms": 1.54, "density_g_per_cm3": 18.41, "volume_Å3_per_atom": 16.15, "magnetic_order": "none", "formation_energy_with_spin_orbit_eV_per_atom": -0.604, "band_gap_with_spin_orbit_eV": 0.0, "states_at_fermi_level_with_spin_orbit_per_eV_per_atom": 0.56, "dimensions_of_bonding": 3, "is_polar": false, "nearest_neighbours_Å": {"Hf–Pt": 2.81, "Pt–Pt": 2.81, "Pt–In": 2.82}, "neighbours": {"Hf": "12 Pt (8 at 2.81 and 4 at 2.84 Å) [cuboctahedron]", "Pt1": "8 Pt at 2.81 Å and 4 Hf at 2.84 Å [cuboctahedron]", "Pt2, Pt3 and Pt5": "8 Pt at 2.84 to 2.85 Å and 4 In at 2.82 to 2.84 Å [cuboctahedron]", "Pt4": "2 Hf at 2.81 Å, 8 Pt (2 at 2.81, 4 at 2.84 and 2 at 2.85 Å) and 2 In at 2.89 Å [cuboctahedron]", "In1 and In2": "12 Pt at 2.82 to 2.89 Å [cuboctahedron]"}, "shortest_distances_of_other_pairs_Å": {"In–In": 3.99}, "lowest_mixture_of_other_formulas": [{"formula": "HfPt9In2", "space_group": "P4/mmm", "share_of_atoms": 0.75, "formation_energy_eV_per_atom": -0.703, "structure_is_from": "Alexandria"}, {"formula": "Pt3In", "space_group": "Pm-3m", "share_of_atoms": 0.25, "formation_energy_eV_per_atom": -0.433, "structure_is_from": "the Materials Project"}], "energy_above_that_mixture_meV_per_atom": 0}, "notes_on_the_results": {"notes": ["The relaxed crystal is itself among the listed phases, one from Alexandria.", "No lower state came from starting with parallel or opposed spins."]}, "run_times": {"relaxation_and_ground_state": ["The learned potential PET-MAD, first guess at the structure, which DFT may not use (16 atoms): 13 s on 4 vCPUs (AMD EPYC).", "Our DFT code, r²SCAN single point, 14 runs (16 atoms): from 16 s (144 k-points, light settings) to 68 s (144 k-points, spin-polarised, light settings) on 4 vCPUs, summing to 9.2 min.", "Our DFT code, r²SCAN single point (16 atoms, 864 k-points): 24 s on 16 vCPUs (AMD EPYC).", "Our DFT code, r²SCAN relaxation (16 atoms, 243 k-points, 4 steps): 13 s on 16 vCPUs (AMD EPYC).", "Our DFT code, r²SCAN single point with band energies (16 atoms, 196 k-points, bands at 103 k-points): 17 s on 16 vCPUs (AMD EPYC).", "Our DFT code, r²SCAN single point with density of states (16 atoms, 98 k-points, 784-point k-mesh for the density of states): 18 s on 16 vCPUs (AMD EPYC).", "Our DFT code, r²SCAN+SOC single point with density of states (16 atoms, 98 k-points, 784-point k-mesh for the density of states): 54 s on 16 vCPUs (AMD EPYC).", "Together these used 71 vCPU-minutes."]}}